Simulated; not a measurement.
{"formula": "NbRhP", "space_group": "Pnma", "property": "phonon-limited electrical resistivity", "method": {"name": "An attempt at harmonic phonons and their coupling to the electrons by linear response in r²SCAN, without spin–orbit coupling", "program": "dft", "known_error": "In our tests, several metals that have been made had an imaginary phonon in PBEsol, and of the 48 that didn't, three had one in r²SCAN."}, "values": {"resistivity_300K_microohm_cm": null}, "structure": {"cell": {"a": 6.352, "b": 3.744, "c": 7.156}, "sites": [["Nb", "4c", 0.0304, 0.25, 0.1665], ["Rh", "4c", 0.1483, 0.25, 0.5612], ["P", "4c", 0.2653, 0.25, 0.874]], "relaxed_in": "r²SCAN", "starting_structure": "a calculated one from the Materials Project"}, "ground_state": {"method": "r²SCAN", "program": "dft", "energy_above_hull_meV_per_atom": 0, "magnetic_order": "none"}, "notes_on_the_results": {"notes": ["No value is given. In r²SCAN it has an imaginary harmonic phonon, of 2.3i meV at q = (0.5, 0.33, 0) in the reciprocal axes of the cell that is given. The crystal may distort, or be held by its atoms' own motion, or the functional may be wrong. A mode this small can also come from too few k-points. Over the two modes of that frequency, Rh has 42% of the atoms' mean square displacement, Nb 42% and P 16%. That displacement is 40% along b, 34% along a and 26% along c. Of the mean square motion between Rh and its nearest neighbours (P), 24% is along the bonds and the rest across them. The interpolated phonons have a larger imaginary one, of 5.3i meV, which may be a real instability or the interpolation's fault."]}, "run_times": {"this_property": ["r²SCAN single point, 2 runs (12 atoms): 7 s (54 k-points) and 30 s (540 k-points) on 4 vCPUs (Intel Xeon 6975P-C).", "r²SCAN relaxation (12 atoms, 224 k-points, 2 steps): 10 s on 4 vCPUs (Intel Xeon 6975P-C).", "r²SCAN DFPT electron–phonon coupling with its ground state, Boltzmann resistivity and Eliashberg equations, completed despite an imaginary phonon (12 atoms, 324 k-points, 12-point q-mesh, 6,144-point fine k- and q-mesh): 44 min on 60 vCPUs (Intel Xeon).", "Together these used 44 vCPU-hours."]}}